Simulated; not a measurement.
{"formula": "Ba5Ga4", "space_group": "C2/m", "property": "electric field gradients and quadrupole couplings", "method": {"name": "r²SCAN", "program": "dft", "known_error": "In our tests on 74 crystals, none a known magnet or with a U, 83 quadrupole couplings lay typically 10% from the measured ones, but small ones can be far off, and in four salts with nearly degenerate d orbitals Fe's Mössbauer splittings were mostly 1.6 to 3 times too large."}, "notes": ["The gradients are for atoms at rest. Vzz is the tensor's principal value of largest size. A coupling is the size of eQVzz/h, for the isotope's tabulated quadrupole moment Q (Stone, IAEA, INDC(NDS)-0833, 2021). A site's number counts its element's sites in the structure's order.", "The gradients are those of the magnetic state, whose order, uneven filling of the orbitals or slight distortion can give a site a gradient or an asymmetry that the structure's symmetry forbids. Where it makes a site's atoms differ, the largest is given. An NQR line leaves out the hyperfine field of that order, which would split it."], "caution": "Some of these results are doubtful; see the notes after them.", "structure": {"cell": {"a": 10.054, "b": 5.892, "c": 11.202, "beta": 107.37}, "sites": [["Ba", "2a", 0, 0, 0], ["Ba", "4i", 0.1379, 0, 0.3984], ["Ba", "4i", 0.2728, 0, 0.8166], ["Ga", "4i", 0.3805, 0, 0.1512], ["Ga", "4i", 0.4714, 0, 0.3842]], "relaxed_in": "r²SCAN", "starting_structure": "a calculated one from the Alexandria database"}, "values": {"sites": {"Ba1": {"Vzz_1e21_V_per_m2": 6.34, "asymmetry": 0.08, "isotope": "137Ba", "quadrupole_coupling_size_MHz": 36.2, "highest_NQR_line_MHz": 18.1}, "Ba2": {"Vzz_1e21_V_per_m2": 6.21, "asymmetry": 0.26, "isotope": "137Ba", "quadrupole_coupling_size_MHz": 35.4, "highest_NQR_line_MHz": 17.9}, "Ba3": {"Vzz_1e21_V_per_m2": 1.73, "asymmetry": 0.29, "isotope": "137Ba", "quadrupole_coupling_size_MHz": 9.85, "highest_NQR_line_MHz": 4.99}, "Ga1": {"Vzz_1e21_V_per_m2": -0.64, "asymmetry": 0.01, "Vzz_axis": "at 56° to its shortest bond (to Ga)", "isotope": "69Ga", "quadrupole_coupling_size_MHz": 2.63, "highest_NQR_line_MHz": 1.31}, "Ga2": {"Vzz_1e21_V_per_m2": -4.25, "asymmetry": 0.35, "Vzz_axis": "towards a neighbouring Ga", "isotope": "69Ga", "quadrupole_coupling_size_MHz": 17.6, "highest_NQR_line_MHz": 8.96}}}, "ground_state": {"method": "r²SCAN", "program": "dft", "energy_above_hull_meV_per_atom": 26, "magnetic_order": "ferromagnetic", "kind_of_order_is_decided_in_this_method": false}, "notes_on_the_results": {"notes": ["By Löwdin's projections, Ga1's p orbital along the axis of Vzz holds 0.76 electrons, and the two across it 0.74 each on average; Ga2's p orbital along the axis of Vzz holds 0.76 electrons, and the two across it 0.76 each on average. These counts move charge from anions to cations, so they compare only between sites with like neighbours, and to about 0.03 electron. In our tests an imbalance of under 0.2 electron followed the gradient poorly.", "At Ba1, Ba2 and Ba3, a coarser mesh of k-points may change the gradient by up to a quarter, or by 0.04 × 10²¹ V/m² where it is small.", "The remaining notes are on the crystal's structure and ground state.", "The magnetic order is undecided, since no order with opposed spins was tried. DFT often gives a metal weak moments that the real one lacks, so this one's may not be real."]}, "run_times": {"this_property": ["r²SCAN single point with electric field gradients, 2 runs (9 atoms, spin-polarised): 76 s (605 k-points) and 2.8 min (1,344 k-points) on 16 vCPUs (AMD EPYC).", "r²SCAN single point (9 atoms, 288 k-points, spin-polarised): 62 s on 16 vCPUs (AMD EPYC).", "Together these used 81 vCPU-minutes."]}}